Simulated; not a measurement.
{"formula": "Sr8Fe8O23", "space_group": "I4/mmm", "property": "electric field gradients and quadrupole couplings", "method": {"name": "r²SCAN+U (U = 2.5 eV on Fe)", "program": "dft", "known_error": "In our tests on 74 crystals, none a known magnet or with a U, 83 quadrupole couplings lay typically 10% from the measured ones, but small ones can be far off, and in four salts with nearly degenerate d orbitals Fe's Mössbauer splittings were mostly 1.6 to 3 times too large."}, "notes": ["The gradients are for atoms at rest. Vzz is the tensor's principal value of largest size. A coupling is the size of eQVzz/h, for the isotope's tabulated quadrupole moment Q (Stone, IAEA, INDC(NDS)-0833, 2021). A site's number counts its element's sites in the structure's order.", "The remaining notes are on the crystal's structure and ground state.", "r²SCAN+U can choose the wrong magnetic order, or give one to a crystal that really has none."], "caution": "The crystal's structure or ground state is in some doubt; see the notes after the results.", "structure": {"cell": {"a": 10.93, "c": 7.701}, "sites": [["Sr", "8i", 0.2516, 0, 0], ["Sr", "8j", 0.2416, 0.5, 0], ["Fe", "4d", 0, 0.5, 0.25], ["Fe", "4e", 0, 0, 0.2453], ["Fe", "8f", 0.25, 0.25, 0.25], ["O", "2a", 0, 0, 0], ["O", "4c", 0, 0.5, 0], ["O", "8h", 0.2382, 0.2382, 0], ["O", "16k", 0.1241, 0.6241, 0.25], ["O", "16m", 0.119, 0.119, 0.2791]], "relaxed_in": "r²SCAN+U (U = 2.5 eV on Fe)", "starting_structure": "a measured one from the Crystallography Open Database"}, "values": {"sites": {"Sr1": {"Vzz_1e21_V_per_m2": -3.93, "asymmetry": 0.28, "isotope": "87Sr", "quadrupole_coupling_size_MHz": 29.0, "highest_NQR_line_MHz": 4.8}, "Sr2": {"Vzz_1e21_V_per_m2": -2.52, "asymmetry": 0.74, "isotope": "87Sr", "quadrupole_coupling_size_MHz": 18.6, "highest_NQR_line_MHz": 2.95}, "Fe1": {"Vzz_1e21_V_per_m2": null}, "Fe2": {"Vzz_1e21_V_per_m2": 2.52, "asymmetry": 0.0}, "Fe3": {"Vzz_1e21_V_per_m2": 2.26, "asymmetry": 0.45}, "O1": {"Vzz_1e21_V_per_m2": 9.12, "asymmetry": 0.0, "Vzz_axis": "along c (towards a neighbouring Fe)", "isotope": "17O", "quadrupole_coupling_size_MHz": 5.64, "highest_NQR_line_MHz": 1.69}, "O2": {"Vzz_1e21_V_per_m2": 12.5, "asymmetry": 0.01, "Vzz_axis": "along c (towards a neighbouring Fe)", "isotope": "17O", "quadrupole_coupling_size_MHz": 7.74, "highest_NQR_line_MHz": 2.32}, "O3": {"Vzz_1e21_V_per_m2": 10.2, "asymmetry": 0.13, "Vzz_axis": "along c (towards a neighbouring Fe)", "isotope": "17O", "quadrupole_coupling_size_MHz": 6.3, "highest_NQR_line_MHz": 1.88}, "O4": {"Vzz_1e21_V_per_m2": 11.6, "asymmetry": 0.05, "Vzz_axis": "at right angles to c (towards a neighbouring Fe)", "isotope": "17O", "quadrupole_coupling_size_MHz": 7.21, "highest_NQR_line_MHz": 2.16}, "O5": {"Vzz_1e21_V_per_m2": 10.4, "asymmetry": 0.37, "Vzz_axis": "at right angles to c (towards a neighbouring Fe)", "isotope": "17O", "quadrupole_coupling_size_MHz": 6.43, "highest_NQR_line_MHz": 1.88}}}, "ground_state": {"method": "r²SCAN+U", "program": "dft", "energy_above_hull_meV_per_atom": 2, "magnetic_order": "ferrimagnetic", "kind_of_order_is_decided_in_this_method": false}, "notes_on_the_results": {"notes": ["In 10²¹ V/m², Vzz comes out as +0.11 (asymmetry 0.36) at Fe1. That isn't given as a value, since it changes much with the k-points.", "By Löwdin's projections, O2's p orbital along the axis of Vzz holds 1.49 electrons, and the two across it 1.76 each on average; O4's p orbital along the axis of Vzz holds 1.51 electrons, and the two across it 1.75 each on average; O5's p orbital along the axis of Vzz holds 1.53 electrons, and the two across it 1.75 each on average. These counts move charge from anions to cations, so they compare only between sites with like neighbours, and to about 0.03 electron. In our tests such counts followed large changes of a gradient, but not always those of about 10%.", "At Sr1, Sr2, Fe2 and Fe3, a coarser mesh of k-points may change the gradient by up to a quarter, or by 0.04 × 10²¹ V/m² where it is small.", "The gradients are those of the magnetic state, whose order, uneven filling of the orbitals or slight distortion can give a site a gradient or an asymmetry that the structure's symmetry forbids. Where it makes a site's atoms differ, the largest is given. Vzz runs from +9.9 to +10.4 at O5 and from +0.54 to +2.52 at Fe2. An NQR line leaves out the hyperfine field of that order, which would split it.", "The remaining notes are on the crystal's structure and ground state.", "The magnetic order is undecided, since the states that were compared may fill their orbitals differently.", "The Fe ions lie on a symmetry axis and, by a rough count from the net moment, may have their d level partly filled, and no run started from a Jahn–Teller distortion that alternates from ion to ion. So r²SCAN+U could have missed a gap that needs such a distortion, or an order of the orbitals or charges.", "In its magnetic order, a distortion shifts atoms by up to 0.02 Å, which is averaged out in the structure that is given.", "The electrons with a U may settle in several states, and this is the lowest that a search found in this cell.", "The crystal comes out as a metal with its U, which suits insulators: a U favours moments, and an order of charges or orbitals that would open a gap can be missed."]}, "run_times": {"this_property": ["r²SCAN+U single point with electric field gradients, 2 runs (39 atoms, spin-polarised): 2.7 min (256 k-points) and 2.8 min (108 k-points) on 16 vCPUs (AMD EPYC).", "r²SCAN+U single point (39 atoms, 256 k-points, spin-polarised): 2.9 min on 16 vCPUs (AMD EPYC).", "Together these used 2.2 vCPU-hours."]}}